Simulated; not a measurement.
{"film": "amorphous In–Ga–Zn oxide (In:Ga:Zn = 5:1:3)", "defect": "one F in place of an O", "method": "Plane-wave PAW DFT in our DFT code, at the one k-point (¼, ¼, ¼) and at the film's own fixed lattice. r²SCAN found the structures, with the middle of a smooth cutoff at 330 eV in the searches and then at 540 eV. HSE06, DD-PBE0 and HISS are single points at those structures, at 510 eV. DD-PBE0 has 1/ε∞ = 0.255 of exact exchange, by the film's calculated ε∞, and HISS is a double range-separated hybrid. An even number of electrons was relaxed without spin, and then tested for a lower magnetic state in r²SCAN, but not in the hybrids. \"HSE06, relaxed\" is no single point, but has each structure converged again in HSE06. At each charge DFT relaxed starting structures about the site. Where a first round of those gave a form of the wanted sort, with an even number of electrons, a learned potential proposed more. The lowest form of that sort was taken, which needn't be the lowest in the cell. Where hops were searched, it then settled, step by step, into any lower minimum that it reaches with its charge kept, either over less than 0.2 eV or, if that minimum is no hop away, by a way no higher than its lowest hop. The film wasn't annealed about it. At +1 it's the ion F⁻ at the chosen O's site, or within 2.5 Å of it. At −1, r²SCAN searched for a form that traps two further electrons on metals, of which one lies within 4.2 Å of that site or of the ion. Where there is none, or the level (+1/−1) lies over the conduction edge, it's a shallow donor as far as this search shows, and any such trap is at most metastable. Its starts had the ion at or beside its site, so that form and level are for an ion that has had no time to diffuse away. Parting into a neutral vacancy and a distant ion is often lower, and is estimated apart, where both were calculated. That adds the vacancy's formation energy to that of the added ion that is its cell's lowest in r²SCAN, with no interaction or barrier. Charge 0 wasn't searched, since all three traps of one electron that we tested gave it to the band in a larger cell. A formation energy has the Fermi level at the same method's conduction edge, counts F from ½F₂ and O from ½O₂ at rest, and has Kumagai and Oba's correction for a charge's images. A level (q/q′) is the Fermi level at which those charges' lowest forms tie. Unless they say otherwise, levels are counted from the same method's conduction edge in the perfect cell, with its atoms at rest, so a positive one is in the band. The valence edge is that cell's highest filled level, and a level under it means that the holes would rather be in the band. Two charges' forms may lie at different places, and what is calculated from both then includes the energy of that move. A site that has no such form, as one that traps nothing, has no value. Two sites that lead to one form count once. Each quantity is over the sites that have it in all the methods shown, if there are at least four, and a method that lacks over a fifth of its sites isn't shown. Any groups are by the metals about the defect's anion, or for a level or a filling about the O that was taken out.", "film's_making": "The film is modelled by 6 cubic, periodic and stoichiometric cells of 168 atoms, with no surface and no hydrogen of their own. A learned potential cooled each from a melt, at 10 K/ps from 1,900 to 700 K, at no pressure. 2 more of this film's cells were dropped for beginning to crystallise. r²SCAN relaxed the cells to zero pressure, though a cube keeps a shear stress of about 1 GPa, and aged them: it put a vacancy (neutral, and +2) or a proton at each O, or a hydride beside each metal atom, relaxed, undid that and relaxed again, and kept any form that was over 0.04 eV lower with no O–O or metal–metal bond. A wider search can still find lower ones. A sputtered or ALD film isn't made so, and its structure may differ.", "known_errors": {"levels": "At 30 sites of ten such defects in three compositions, r²SCAN's search was repeated with up to twice the starts and other random shakes. Of their 55 forms, 51 kept their energy within 0.05 eV. The other four differed by 0.3 to 0.5 eV (20 to 35% of r²SCAN's mean gap), two each way, so a search can miss a lower form. The two that fell were among the five traps beside F or Cl, so the level (+1/−1) may well be too high, there by 0.15 eV. In cells four times as large, relaxed again in r²SCAN at the lower cutoff and with no new search, 55 formation energies moved by 0.13 eV, and 39 levels by 0.12 (root mean squares; both about 9% of that gap). Those of charged added O, of two holes and of two trapped electrons moved by up to 0.5. At the same structures, 16 r²SCAN levels differed in VASP by 0.04 eV, and 47 formation energies by 0.08 (root mean squares; 3 and 6% of that gap). From each method's conduction edge, 27 two-electron levels of added O, and of N, F or Cl in an O's place, lay on average 0.60 eV higher in r²SCAN than in the RPA with G₀W₀'s edge, and 0.42 higher in HSE06 (20 and 14% of G₀W₀'s gap). DD-PBE0's and HISS's differed from the RPA's by 2 and 4% of it (root mean squares)."}, "lab_check": {"levels": "No energy or level of this defect in an amorphous film was compared with a measurement, so those and their trends with composition are unchecked. In crystals, the enthalpies of making ZnF₂ and GaF₃ from their metals' oxides and F₂, with O₂ given off, were compared with measured ones, at 298 K and with r²SCAN's harmonic modes. HSE06's were 2.5% off (0.05 eV for each F; a root mean square), within our bar of 0.2 eV, r²SCAN's and DD-PBE0's 3%, and HISS's 6%. In crystalline In₂O₃ and ZnO, r²SCAN's search found no form that traps further electrons. That agrees with measured films of In₂O₃ and (Mg,Zn)O, in which F is a shallow donor, though most of their F gives no carrier. HSE06's gap of amorphous InGaZnO₄ is 21% under measured ones, and DD-PBE0's and HISS's are 8 to 9% over."}, "density_g/cm³": 6.31, "sites": "12 in 6 cells, each an O that was chosen at random, apart from its cell's others", "of_which_had_their_hops_searched,_and_so_could_settle_lower": 12, "mean_gap_eV": {"r²SCAN": 1.08, "HSE06": 2.14, "DD-PBE0": 2.88, "HISS": 3.05, "HSE06, relaxed": 2.19}, "sites_with_a_form_from_r²SCAN's_search,_by_charge": {"+1": 12, "−1": 10}, "sites_with_no_trap_for_further_electrons_at_the_defect_in_r²SCAN,_which_alone_searched_them": 2, "sites_with_both_even_charges,_by_the_stablest_at_the_conduction_edge": {"r²SCAN": {"+1": 10}, "HSE06": {"+1": 10}, "DD-PBE0": {"+1": 10}, "HISS": {"+1": 10}, "HSE06, relaxed": {"+1": 10}}, "the formation energy at charge +1, in eV": {"sites": 12, "mean": {"r²SCAN": -1.45, "HSE06": -1.3, "DD-PBE0": -0.98, "HISS": -0.99, "HSE06, relaxed": -1.25}, "standard_deviation": {"r²SCAN": 0.39, "HSE06": 0.36, "DD-PBE0": 0.37, "HISS": 0.38, "HSE06, relaxed": 0.37}, "least": {"r²SCAN": -2.05, "HSE06": -1.93, "DD-PBE0": -1.62, "HISS": -1.72, "HSE06, relaxed": -1.88}, "most": {"r²SCAN": -0.73, "HSE06": -0.64, "DD-PBE0": -0.32, "HISS": -0.36, "HSE06, relaxed": -0.57}, "note": "At 2 of the 12 sites r²SCAN found no trap for further electrons at the defect."}, "the Fermi level at which the ion at charge +1 would take two electrons and part into a neutral vacancy and a distant ion, from the conduction edge, in eV": {"sites": 8, "mean": {"r²SCAN": 1.06, "HSE06": 0.92, "DD-PBE0": 0.6, "HISS": 0.63, "HSE06, relaxed": 0.88}, "standard_deviation": {"r²SCAN": 0.26, "HSE06": 0.27, "DD-PBE0": 0.27, "HISS": 0.29, "HSE06, relaxed": 0.27}, "least": {"r²SCAN": 0.65, "HSE06": 0.49, "DD-PBE0": 0.17, "HISS": 0.21, "HSE06, relaxed": 0.46}, "most": {"r²SCAN": 1.52, "HSE06": 1.36, "DD-PBE0": 1.05, "HISS": 1.08, "HSE06, relaxed": 1.32}, "note": "Those that have it needn't be typical. At 1 of the 8 the vacancy is shallow in r²SCAN."}, "the energy of filling the same site's vacancy from ½F₂, from charge 0 to +1, with electrons at the conduction edge, in eV": {"sites": 8, "mean": {"r²SCAN": -5.15, "HSE06": -4.78, "DD-PBE0": -4.49, "HISS": -4.9, "HSE06, relaxed": -4.73}, "standard_deviation": {"r²SCAN": 0.37, "HSE06": 0.44, "DD-PBE0": 0.45, "HISS": 0.52, "HSE06, relaxed": 0.44}, "least": {"r²SCAN": -5.9, "HSE06": -5.56, "DD-PBE0": -5.28, "HISS": -5.77, "HSE06, relaxed": -5.51}, "most": {"r²SCAN": -4.83, "HSE06": -4.33, "DD-PBE0": -4.02, "HISS": -4.32, "HSE06, relaxed": -4.29}, "note": "Those that have it needn't be typical."}, "the energy of filling the same site's vacancy from ½F₂, from charge +2 to +1, with electrons at the conduction edge, in eV": {"sites": 8, "mean": {"r²SCAN": -4.13, "HSE06": -4.15, "DD-PBE0": -4.5, "HISS": -4.93, "HSE06, relaxed": -4.18}, "standard_deviation": {"r²SCAN": 0.41, "HSE06": 0.37, "DD-PBE0": 0.36, "HISS": 0.33, "HSE06, relaxed": 0.36}, "least": {"r²SCAN": -4.65, "HSE06": -4.66, "DD-PBE0": -5.0, "HISS": -5.34, "HSE06, relaxed": -4.69}, "most": {"r²SCAN": -3.55, "HSE06": -3.76, "DD-PBE0": -4.1, "HISS": -4.53, "HSE06, relaxed": -3.8}, "note": "Those that have it needn't be typical."}, "the level (+1/−1) from the conduction edge, in eV": {"sites": 10, "mean": {"r²SCAN": 1.17, "HSE06": 1.04, "DD-PBE0": 0.73, "HISS": 0.81, "HSE06, relaxed": 1.0}, "standard_deviation": {"r²SCAN": 0.26, "HSE06": 0.26, "DD-PBE0": 0.26, "HISS": 0.29, "HSE06, relaxed": 0.27}, "least": {"r²SCAN": 0.95, "HSE06": 0.81, "DD-PBE0": 0.48, "HISS": 0.5, "HSE06, relaxed": 0.77}, "most": {"r²SCAN": 1.66, "HSE06": 1.6, "DD-PBE0": 1.28, "HISS": 1.42, "HSE06, relaxed": 1.55}, "HSE06's_mean_by_the_metals": {"In2Zn2": "1.29 at 3 sites", "In3Zn": "0.92 at 3 sites"}, "note": "It leaves out the 2 at which r²SCAN found no trap. At 10 of the 10 the trap is shallow in r²SCAN, and a larger cell may not hold it."}, "the formation energy at charge −1, in eV": {"sites": 10, "mean": {"r²SCAN": 1.0, "HSE06": 0.89, "DD-PBE0": 0.58, "HISS": 0.74, "HSE06, relaxed": 0.84}, "standard_deviation": {"r²SCAN": 0.7, "HSE06": 0.69, "DD-PBE0": 0.68, "HISS": 0.7, "HSE06, relaxed": 0.7}, "least": {"r²SCAN": 0.39, "HSE06": 0.3, "DD-PBE0": 0.0, "HISS": 0.19, "HSE06, relaxed": 0.26}, "most": {"r²SCAN": 2.58, "HSE06": 2.56, "DD-PBE0": 2.24, "HISS": 2.48, "HSE06, relaxed": 2.52}, "note": "At 2 of the 12 sites r²SCAN found no trap for further electrons at the defect. At 10 of the 10 the trap is shallow in r²SCAN, and a larger cell may not hold it."}}